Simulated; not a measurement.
{"title": "an adsorbed MoF₄ taking F from the terrace, and leaving as MoF₅, on Mo(110) with 1 F on the cell's terrace", "sort": "a metal adatom's uptake of a ligand, and its desorption", "process": "chemical etching, by neutral molecules or atoms in a vacuum, with no ions, light or solvent", "equation": "*MoF₄ + *F → MoF₅(g)", "notation": "A star marks an atom or group that is bound to the metal, and (g) one molecule in the gas. The adatom is written with every ligand that touches it, whether or not that also touches the terrace.", "surface": "Mo(110), with one Mo adatom as *MoF₄, and 1 further F on the terrace in each cell (0.9 per nm²). A learned potential relaxed 240 arrangements, and DFT 3 of the lowest that have just those ligands on the adatom, a further F near it and a whole terrace. The lowest that kept those ligands and the terrace in DFT began the search for paths. But the energies count from a form that r²SCAN+rVV10 puts about 0.09 eV lower. It came from a later check, which compared the minima that DFT had already met with any new ones that a learned potential proposed and DFT relaxed, with the further F at any distance. Another may be lower still.", "series": [{"series": "A metal's adatom takes a ligand from the terrace and desorbs (the element that it takes: F; the atoms of that element that it already has: 4; its other ligands, which are O atoms: 0; the atoms of that element on the cell's terrace: 1)", "what_changes": "the metal and its face", "here": "Mo on Mo(110)"}, {"series": "A metal's adatom takes a ligand from the terrace and desorbs (the metal and its face: Mo on Mo(110); the atoms of that element that it already has: 4; its other ligands, which are O atoms: 0; the atoms of that element on the cell's terrace: 1)", "what_changes": "the element that it takes", "here": "F"}, {"series": "A metal's adatom takes a ligand from the terrace and desorbs (the metal and its face: Mo on Mo(110); the element that it takes: F; its other ligands, which are O atoms: 0; the atoms of that element on the cell's terrace: 1)", "what_changes": "the atoms of that element that it already has", "here": 4}, {"series": "A metal's adatom takes a ligand from the terrace and desorbs (the metal and its face: Mo on Mo(110); the element that it takes: F; the atoms of that element that it already has: 4; its other ligands, which are O atoms: 0)", "what_changes": "the atoms of that element on the cell's terrace", "here": 1}], "method": {"slab": "The slab was cut from the bulk crystal, with 4 atomic layers. The lowest 2 are held at the bulk's places. For this record DFT relaxed all but the 32 held atoms of the slab's 70 (Mo₆₅F₅), in a periodic cell of 10.89 by 10.89 Å at 109° (1.12 nm²) that is 22.5 Å high.", "dft": "Plane-wave PAW DFT, with a cutoff of 570 eV (around which the plane waves fade out), a 3×3 mesh of k-points centred on Γ, Gaussian smearing of 0.2 eV and a dipole correction. Each gas is one molecule in a box, at the same cutoff. Structures were converged on r²SCAN+rVV10's own forces, to 0.03 eV/Å unless a doubt says otherwise, by our optimiser, in which a learned potential only chooses the next point. Each energy is then a single point with a search for lower electronic states, magnetic ones included. The values in rev-vdW-DF2 and RPBE are such single points on r²SCAN+rVV10's structures, and not those methods' own minima or saddles. RPBE has no dispersion term, so can put a state that dispersion binds, as it does a large adsorbed molecule, far too high.", "search": "Paths were searched with the potential PET-MAD (PET-MAD-S 1.6, learned from r²SCAN without spin), with D3(BJ) added. From 2 choices of reacting atoms it relaxed 97 poses with the bonds half made, tried to climb from 13 of them to saddles, and drove the bonds from 10 other starts, and found 9 paths, repeats included. The choices were of these sorts: with F pulled along the terrace; with F pulled off the terrace. One of the lowest paths was then tried in DFT. Each saddle has a negative curvature in DFT, and was followed down on both sides. A lower path, or another reaction altogether, may exist. Beside those counts, a second search from 30 new starts, with another learned potential, offered DFT one further path. DFT's choice at that stage came from it. A further search with the first potential set a terrace's F down all around the group, and pulled it in from 2 places where it came to rest. That gave no path, or none that looked clearly better, for DFT to follow. The path from those searches leaves out a move of over 1 Å on the terrace. So a learned potential tried 261 hops, turns and uptakes, in search of a whole route, with any minima that the terrace's symmetry or an exchange of like atoms relates taken as one. DFT sized 1 route, by a few steps of relaxation at new minima, and across the proposed modes of new saddles. The record gives the best that DFT then followed, with each saddle converged and followed down on both sides. Not every saddle's vibrations were calculated, and at those without, only a few directions were tested for a second negative curvature.", "zero_point_terms": "They are harmonic, from the vibrations of 8 atoms at and around the reacting bonds, with all the others held.", "warnings": "The optimiser's points go through the program's interface for dynamics, which can warn of a trajectory's energy whenever the search jumps to an unrelated structure. A real change of electronic state at a given structure shows against its single point, and is then listed as a doubt."}, "known_errors": ["This sort of step hasn't been checked against measurements. In a related check of 14 measured bonds of H, O, Cl and I atoms to metals, r²SCAN+rVV10 overbound by a mean 12% (28% in the four with a halogen), where RPBE erred by 5%.", "In 25 such steps whose site and path were searched again, from other seeds and harder, the barrier moved by a mean 0.09 eV (16%). It fell by 0.1 to 0.2 eV in four, and rose by 0.1 to 0.5 eV in six. ", "Energies are electronic ones, extrapolated to no smearing, with no zero-point, thermal or entropy terms and no spin–orbit coupling. They hold for this slab and coverage, and the slab's size wasn't varied for this case.", "The adatom stands for one that a step edge, an ion or earlier etching has supplied, and the cost of making it isn't included. Real metals often etch through a thicker reacted layer, or as dimers and trimers, which weren't calculated."], "doubts": ["The leaving molecule has an open shell, for which semilocal DFT without spin–orbit coupling is less sure. That bears only on the energies to the gas."], "reacting_bonds": {"mechanism_searched": "The adatom binds one more F, which may also stay bound to the terrace. The path ends at the adsorbed MoF₅, if that has a minimum, and the desorption is then given only as an energy.", "bonds_to_form": ["Mo65–F70"], "bonds_free_to_break_or_stay": ["Mo57–F70", "Mo58–F70", "Mo62–F70"]}, "outcome": "4 saddles were found on the path. The step's largest rise is from the surface before the step to the products apart. The path's end is barely a minimum, and would hardly last. At the path's end the new ligand is on 1 terrace atom.", "values": [{"quantity": "barrier", "definition": "The energy of saddle 4 less that of the surface before the step. It's the path's largest rise from a minimum to a later saddle. Each method takes its own largest such value, among the sound states that it calculated, so in RPBE it's from intermediate 3 to saddle 4.", "eV": {"r²SCAN+rVV10": 0.88, "rev-vdW-DF2": 0.73, "RPBE": 0.69}, "agreement": "The slab's 2 methods with dispersion span 0.15 eV, or 17% of r²SCAN+rVV10's value.", "zero_point_term_to_add_eV": {"r²SCAN+rVV10": 0.02}}, {"quantity": "reverse barrier", "definition": "The energy of saddle 4 less that of the path's end. It's the largest such rise on the way back from the path's end, from a minimum that has the new bond, and before any clearly lower one that lacks it.", "eV": {"r²SCAN+rVV10": 0.01, "rev-vdW-DF2": -0.01, "RPBE": -0.06}, "agreement": "The slab's 2 methods with dispersion lie on both sides of zero, and span 0.02 eV.", "zero_point_term_to_add_eV": {"r²SCAN+rVV10": -0.01}}, {"quantity": "largest rise", "definition": "Each method's own largest rise from one state to a later one, between the reactants and the products, among the states that it calculated. In r²SCAN+rVV10 it's from the surface before the step to the products apart.", "eV": {"r²SCAN+rVV10": 5.29, "rev-vdW-DF2": 4.72, "RPBE": 3.18}, "agreement": "The slab's 2 methods with dispersion span 0.57 eV, or 11% of r²SCAN+rVV10's value.", "zero_point_term_to_add_eV": {"r²SCAN+rVV10": 0.0}}, {"quantity": "reaction energy", "definition": "The energy of the products apart less that of the surface before the step. It's negative where the step releases energy. The surface after was relaxed from an earlier path's end, and may not be in its lowest form.", "eV": {"r²SCAN+rVV10": 5.29, "rev-vdW-DF2": 4.72, "RPBE": 3.13}, "agreement": "The slab's 2 methods with dispersion agree on the sign, and span 0.57 eV, or 11% of r²SCAN+rVV10's value. RPBE, without dispersion, has the same sign as r²SCAN+rVV10.", "zero_point_term_to_add_eV": {"r²SCAN+rVV10": 0.0}}, {"quantity": "reaction energy before anything leaves", "definition": "The energy of the path's end less that of the surface before the step. The path's end may not be the adsorbed product's lowest form.", "eV": {"r²SCAN+rVV10": 0.87, "rev-vdW-DF2": 0.74, "RPBE": 0.69}, "agreement": "The slab's 2 methods with dispersion agree on the sign, and span 0.13 eV, or 15% of r²SCAN+rVV10's value. RPBE, without dispersion, has the same sign as r²SCAN+rVV10.", "zero_point_term_to_add_eV": {"r²SCAN+rVV10": 0.03}}, {"quantity": "desorption energy of what leaves", "definition": "The energy of the products apart less that of the path's end. It includes the surface's relaxation afterwards, and no barrier to it was searched for. The path's end may not be the adsorbed product's lowest form.", "eV": {"r²SCAN+rVV10": 4.42, "rev-vdW-DF2": 3.98, "RPBE": 2.44}, "agreement": "The slab's 2 methods with dispersion agree on the sign, and span 0.44 eV, or 10% of r²SCAN+rVV10's value. RPBE, without dispersion, has the same sign as r²SCAN+rVV10.", "zero_point_term_to_add_eV": {"r²SCAN+rVV10": -0.03}}, {"quantity": "reaction energy to the lowest adsorbed product found", "definition": "The energy of the lowest adsorbed product of a separate search, to which no path is given, less that of the surface before the step. In it the adatom is on 4 terrace atoms, and has F at 1.89 Å (clear of the terrace), F at 2.04 Å (on 1 terrace atom), F at 2.04 Å (on 1 terrace atom), F at 2.05 Å (on 1 terrace atom) and F at 2.06 Å (on 1 terrace atom).", "eV": {"r²SCAN+rVV10": 0.77, "rev-vdW-DF2": 0.73, "RPBE": 0.52}, "agreement": "The slab's 2 methods with dispersion agree on the sign, and span 0.04 eV, or 5% of r²SCAN+rVV10's value. RPBE, without dispersion, has the same sign as r²SCAN+rVV10."}, {"quantity": "desorption energy from the lowest adsorbed product found", "definition": "The energy of the products apart less that of this adsorbed product. No barrier to it was searched for.", "eV": {"r²SCAN+rVV10": 4.52, "rev-vdW-DF2": 3.99, "RPBE": 2.61}, "agreement": "The slab's 2 methods with dispersion agree on the sign, and span 0.53 eV, or 12% of r²SCAN+rVV10's value. RPBE, without dispersion, has the same sign as r²SCAN+rVV10."}], "rate_constants": {"about": "log₁₀ of rates in s⁻¹ over one saddle at one site, by harmonic transition-state theory. Each takes its method's energies, and r²SCAN+rVV10's quantum vibrations of the atoms that the zero-point terms cover, with those under 50 cm⁻¹ raised to that. The spread is that of the methods with dispersion. It isn't the whole error, since tunnelling, other paths, anharmonic motion and the other atoms' entropy are left out. None is given where a barrier is too low for the theory, or from a molecule that the method binds by under 3kT. They haven't been checked against measurements, and aren't rates of growth or etching.", "tables": [{"of": "From the surface before the step over saddle 4. The products lie above this saddle, so the whole step can be far slower. In RPBE another of the path's rises is larger, so there the step can be slower than this.", "rates": [{"celsius": 25, "log10_per_second": {"r²SCAN+rVV10": -2.9, "rev-vdW-DF2": -0.4, "RPBE": 1.3}, "spread_in_decades": 2.5}, {"celsius": 250, "log10_per_second": {"r²SCAN+rVV10": 3.6, "rev-vdW-DF2": 5.0, "RPBE": 5.9}, "spread_in_decades": 1.4}, {"celsius": 600, "log10_per_second": {"r²SCAN+rVV10": 7.0, "rev-vdW-DF2": 7.8, "RPBE": 8.4}, "spread_in_decades": 0.8}]}]}, "notes": ["In rev-vdW-DF2 the atoms' moments differ much from r²SCAN+rVV10's in saddle 1."], "states": {"about": "All of these are r²SCAN+rVV10's, unless a key names another method. An atom's number is its place in the cell, and a bonded neighbour is any atom within about 1.3 times the sum of the covalent radii, which at a saddle can be a mere contact. Energies count from the surface before the step, with any arriving gas far away. An imaginary wavenumber is from DFT's curvature along a direction that the optimiser's model gave, so its size is a lower limit. Atoms' moments are Hirshfeld's. Where a molecule has no bound empty level, its LUMO is a state of its box. A d band's centre is taken from 10 eV below the Fermi level to 5 eV above. The dipole is the whole cell's, and is positive where its positive end is on top.", "in_order": [{"state": "the surface before the step", "is": "a minimum", "energy_eV": 0.0, "lengths_Å": {"Mo65–F70": 5.16, "Mo57–F70": 4.99, "Mo58–F70": 3.78, "Mo62–F70": 2.27}, "bonded_neighbours_Å": {"Mo57": "10 Mo at 2.63 to 3.15", "Mo58": "10 Mo at 2.61 to 3.16", "Mo62": "F70 2.27, 10 Mo at 2.63 to 3.15", "Mo65": "F68 2.02, F66 2.02, F69 2.03, F67 2.03, Mo49 2.59, Mo54 2.59, Mo50 2.84, Mo53 2.93", "F70": "Mo63 2.15, Mo62 2.27, Mo51 2.27"}, "bader_charges_e": {"Mo57": -0.03, "Mo58": -0.03, "Mo62": 0.15, "Mo65": 1.31, "F70": -0.74}, "moments_muB": {"cell": 0.83, "Mo57": 0.01, "Mo58": 0.01, "Mo62": 0.0, "Mo65": 0.79, "F70": 0.0}, "work_function_eV": 4.69, "d_band_centres_from_the_fermi_level_eV": {"Mo57": -0.35, "Mo58": -0.36, "Mo62": -0.41, "Mo65": -0.22}, "dipole_e_Å": 0.09}, {"state": "the path's start", "is": "a minimum", "energy_eV": 0.0, "lengths_Å": {"Mo65–F70": 5.16, "Mo57–F70": 4.99, "Mo58–F70": 3.78, "Mo62–F70": 2.27}}, {"state": "saddle 1", "is": "a saddle", "energy_eV": 0.15, "lengths_Å": {"Mo65–F70": 5.77, "Mo57–F70": 4.18, "Mo58–F70": 2.83, "Mo62–F70": 2.1}, "angles_deg": {"Mo57–F70–Mo65": 85, "Mo58–F70–Mo65": 122, "Mo62–F70–Mo65": 59}, "imaginary_wavenumber_per_cm": 67, "bonded_neighbours_Å": {"Mo57": "10 Mo at 2.62 to 3.18", "Mo58": "10 Mo at 2.60 to 3.17", "Mo62": "F70 2.10, 10 Mo at 2.64 to 3.18", "Mo65": "F66 2.02, F68 2.02, F67 2.02, F69 2.02, Mo54 2.57, Mo49 2.59, Mo50 2.91, Mo53 2.93", "F70": "Mo62 2.10, Mo63 2.17"}, "bader_charges_e": {"Mo57": -0.04, "Mo58": 0.04, "Mo62": 0.25, "Mo65": 1.31, "F70": -0.74}, "moments_muB": {"cell": 0.82, "Mo57": 0.01, "Mo58": 0.0, "Mo62": 0.0, "Mo65": 0.79, "F70": 0.0}, "work_function_eV": 4.75, "dipole_e_Å": 0.05, "other_bonds_since_the_reactants": "Mo51–F70 parted"}, {"state": "intermediate 1", "is": "a minimum", "energy_eV": 0.11, "lengths_Å": {"Mo65–F70": 5.63, "Mo57–F70": 3.81, "Mo58–F70": 2.3, "Mo62–F70": 2.13}, "other_bonds_since_the_reactants": "Mo51–F70 parted"}, {"state": "saddle 2", "is": "a saddle", "energy_eV": 0.28, "lengths_Å": {"Mo65–F70": 5.5, "Mo57–F70": 3.81, "Mo58–F70": 2.31, "Mo62–F70": 2.13}, "angles_deg": {"Mo57–F70–Mo65": 63, "Mo58–F70–Mo65": 46, "Mo62–F70–Mo65": 117}, "imaginary_wavenumber_per_cm": 110, "bonded_neighbours_Å": {"Mo57": "10 Mo at 2.62 to 3.16", "Mo58": "F70 2.31, 10 Mo at 2.63 to 3.18", "Mo62": "F70 2.13, 10 Mo at 2.62 to 3.16", "Mo65": "F66 1.92, F67 2.01, F69 2.02, F68 2.02, Mo54 2.53, Mo49 2.72, Mo50 2.94, Mo53 2.94", "F70": "Mo62 2.13, Mo63 2.28, Mo58 2.31"}, "bader_charges_e": {"Mo57": -0.03, "Mo58": 0.14, "Mo62": 0.21, "Mo65": 1.41, "F70": -0.75}, "moments_muB": {"cell": 0.47, "Mo57": 0.0, "Mo58": -0.01, "Mo62": 0.0, "Mo65": 0.46, "F70": 0.0}, "work_function_eV": 4.9, "dipole_e_Å": -0.04, "other_bonds_since_the_reactants": "Mo51–F70 and Mo54–F66 parted"}, {"state": "intermediate 2", "is": "a minimum", "energy_eV": 0.23, "lengths_Å": {"Mo65–F70": 5.32, "Mo57–F70": 3.81, "Mo58–F70": 2.3, "Mo62–F70": 2.12}, "other_bonds_since_the_reactants": "Mo51–F70 and Mo54–F66 parted"}, {"state": "saddle 3", "is": "a saddle", "energy_eV": 0.3, "lengths_Å": {"Mo65–F70": 4.99, "Mo57–F70": 3.34, "Mo58–F70": 2.15, "Mo62–F70": 2.1}, "angles_deg": {"Mo57–F70–Mo65": 72, "Mo58–F70–Mo65": 54, "Mo62–F70–Mo65": 131}, "imaginary_wavenumber_per_cm": 50, "bonded_neighbours_Å": {"Mo57": "10 Mo at 2.59 to 3.15", "Mo58": "F70 2.15, 10 Mo at 2.64 to 3.19", "Mo62": "F70 2.10, 10 Mo at 2.64 to 3.18", "Mo65": "F66 1.87, F68 2.02, F69 2.03, F67 2.03, Mo54 2.46, Mo49 2.91, Mo53 3.01, Mo50 3.04", "F70": "Mo62 2.10, Mo58 2.15"}, "bader_charges_e": {"Mo57": -0.01, "Mo58": 0.23, "Mo62": 0.26, "Mo65": 1.49, "F70": -0.73}, "moments_muB": {"cell": 0.68, "Mo57": 0.0, "Mo58": 0.01, "Mo62": -0.01, "Mo65": 0.64, "F70": 0.0}, "work_function_eV": 5.15, "dipole_e_Å": -0.2, "other_bonds_since_the_reactants": "Mo51–F70, Mo54–F66 and Mo63–F70 parted"}, {"state": "intermediate 3", "is": "a minimum", "energy_eV": 0.18, "lengths_Å": {"Mo65–F70": 4.58, "Mo57–F70": 2.26, "Mo58–F70": 2.13, "Mo62–F70": 2.31}, "bonded_neighbours_Å": {"Mo57": "F70 2.26, 10 Mo at 2.65 to 3.15", "Mo58": "F70 2.13, 10 Mo at 2.61 to 3.18", "Mo62": "F70 2.31, 10 Mo at 2.62 to 3.15", "Mo65": "F66 1.88, F68 2.02, F69 2.03, F67 2.04, Mo54 2.45, Mo49 2.91, Mo53 3.01, Mo50 3.07", "F70": "Mo58 2.13, Mo57 2.26, Mo62 2.31"}, "bader_charges_e": {"Mo57": 0.17, "Mo58": 0.2, "Mo62": 0.13, "Mo65": 1.49, "F70": -0.74}, "moments_muB": {"cell": 0.63, "Mo57": -0.01, "Mo58": 0.01, "Mo62": -0.01, "Mo65": 0.62, "F70": 0.0}, "work_function_eV": 5.1, "dipole_e_Å": -0.16, "other_bonds_since_the_reactants": "Mo51–F70, Mo54–F66 and Mo63–F70 parted"}, {"state": "saddle 4", "is": "a saddle", "energy_eV": 0.88, "lengths_Å": {"Mo65–F70": 2.56, "Mo57–F70": 3.61, "Mo58–F70": 1.99, "Mo62–F70": 3.96}, "angles_deg": {"Mo57–F70–Mo65": 104, "Mo58–F70–Mo65": 111, "Mo62–F70–Mo65": 147}, "imaginary_wavenumber_per_cm": 91, "bonded_neighbours_Å": {"Mo57": "10 Mo at 2.63 to 3.15", "Mo58": "F70 1.99, 10 Mo at 2.71 to 3.21", "Mo62": "10 Mo at 2.62 to 3.15", "Mo65": "F66 1.85, F69 1.98, F68 2.04, F67 2.07, F70 2.56, Mo54 2.39, Mo53 3.12, Mo49 3.14, Mo50 3.23", "F70": "Mo58 1.99, Mo65 2.56"}, "bader_charges_e": {"Mo57": -0.02, "Mo58": 0.36, "Mo62": -0.05, "Mo65": 1.67, "F70": -0.7}, "work_function_eV": 5.06, "dipole_e_Å": -0.14, "other_bonds_since_the_reactants": "Mo49–Mo65, Mo51–F70, Mo54–F66 and Mo63–F70 parted"}, {"state": "the path's end", "is": "a minimum", "energy_eV": 0.87, "lengths_Å": {"Mo65–F70": 2.33, "Mo57–F70": 3.67, "Mo58–F70": 2.05, "Mo62–F70": 4.09}, "bonded_neighbours_Å": {"Mo57": "10 Mo at 2.63 to 3.16", "Mo58": "F70 2.05, 10 Mo at 2.71 to 3.21", "Mo62": "10 Mo at 2.62 to 3.15", "Mo65": "F66 1.85, F69 1.99, F68 2.05, F67 2.09, F70 2.33, Mo54 2.37, Mo53 3.11, Mo49 3.17, Mo50 3.26", "F70": "Mo58 2.05, Mo65 2.33"}, "bader_charges_e": {"Mo57": -0.02, "Mo58": 0.32, "Mo62": -0.05, "Mo65": 1.7, "F70": -0.71}, "work_function_eV": 5.08, "dipole_e_Å": -0.16, "other_bonds_since_the_reactants": "Mo49–Mo65, Mo51–F70, Mo54–F66 and Mo63–F70 parted"}, {"state": "the surface after the step", "is": "a minimum", "bonded_neighbours_Å": {"Mo57": "10 Mo at 2.65 to 3.15", "Mo58": "10 Mo at 2.65 to 3.14", "Mo62": "10 Mo at 2.65 to 3.14"}, "bader_charges_e": {"Mo57": -0.07, "Mo58": -0.07, "Mo62": -0.07}, "work_function_eV": 4.74, "dipole_e_Å": 0.08}, {"state": "the leaving gas", "is": "a molecule of MoF₅", "lengths_Å": {"Mo65–F70": 1.87}, "bonded_neighbours_Å": {"Mo65": "F67 1.80, F69 1.82, F66 1.82, F70 1.87, F68 1.87", "F70": "Mo65 1.87"}, "bader_charges_e": {"Mo65": 2.85, "F70": -0.61}, "moments_muB": {"molecule": 1.0, "Mo65": 0.78}, "homo_lumo_gap_eV": {"r²SCAN+rVV10": 0.78}}]}, "structures": {"about": "Positions in Å of the reacting groups and the atoms that hold them, with the vacuum along +z. The minima and saddles are r²SCAN+rVV10's. The slab is periodic in its plane, so two bonded atoms may be printed a cell apart.", "the path's start": "Mo49 3.57 5.04 12.65; Mo50 2.82 7.63 12.69; Mo51 1.87 10.24 12.62; Mo53 6.35 5.14 12.72; Mo54 5.52 7.79 12.65; Mo57 9.06 5.15 12.57; Mo58 8.20 7.70 12.56; Mo62 0.05 7.66 12.61; Mo63 9.94 10.30 12.61; Mo65 4.52 6.43 14.62; F66 5.71 8.05 14.79; F67 2.88 7.59 14.85; F68 3.38 4.77 14.79; F69 6.17 5.27 14.86; F70 11.23 9.39 14.06", "saddle 1": "Mo49 3.56 5.04 12.65; Mo50 2.72 7.70 12.71; Mo51 1.86 10.28 12.55; Mo53 6.34 5.12 12.71; Mo54 5.50 7.79 12.64; Mo57 9.07 5.12 12.57; Mo58 8.17 7.71 12.55; Mo62 0.07 7.67 12.63; Mo63 9.95 10.27 12.64; Mo65 4.53 6.43 14.60; F66 5.71 8.06 14.78; F67 2.89 7.59 14.86; F68 3.36 4.80 14.78; F69 6.16 5.27 14.86; F70 10.17 8.80 14.22", "saddle 2": "Mo49 3.57 5.05 12.64; Mo50 2.71 7.70 12.73; Mo51 1.84 10.27 12.57; Mo53 6.35 5.13 12.72; Mo54 5.49 7.75 12.57; Mo57 9.07 5.12 12.57; Mo58 8.16 7.74 12.59; Mo62 0.07 7.65 12.60; Mo63 9.96 10.30 12.62; Mo65 4.64 6.57 14.63; F66 5.68 8.03 15.29; F67 2.93 7.60 14.88; F68 3.48 4.91 14.75; F69 6.19 5.30 14.87; F70 9.73 8.56 14.08", "saddle 3": "Mo49 3.59 5.07 12.61; Mo50 2.67 7.75 12.75; Mo51 1.84 10.26 12.58; Mo53 6.38 5.12 12.72; Mo54 5.47 7.71 12.56; Mo57 9.07 5.09 12.55; Mo58 8.16 7.77 12.63; Mo62 0.04 7.64 12.65; Mo63 9.98 10.33 12.56; Mo65 4.77 6.72 14.71; F66 5.63 7.93 15.86; F67 2.98 7.67 14.87; F68 3.60 5.08 14.71; F69 6.27 5.35 14.86; F70 9.58 7.94 14.23", "saddle 4": "Mo49 3.59 5.10 12.65; Mo50 2.67 7.77 12.74; Mo51 1.83 10.25 12.58; Mo53 6.42 5.06 12.66; Mo54 5.43 7.71 12.54; Mo57 9.07 5.13 12.56; Mo58 8.15 7.71 12.78; Mo62 -0.02 7.70 12.57; Mo63 9.99 10.26 12.58; Mo65 5.05 6.92 14.75; F66 5.28 8.42 15.81; F67 3.10 7.60 14.79; F68 3.82 5.28 14.72; F69 6.28 5.37 14.80; F70 7.51 7.62 14.66", "the path's end": "Mo49 3.60 5.10 12.66; Mo50 2.67 7.77 12.74; Mo51 1.83 10.24 12.58; Mo53 6.43 5.05 12.65; Mo54 5.44 7.72 12.52; Mo57 9.07 5.13 12.57; Mo58 8.14 7.70 12.77; Mo62 -0.03 7.70 12.58; Mo63 9.99 10.26 12.58; Mo65 5.11 6.95 14.74; F66 5.24 8.48 15.78; F67 3.12 7.60 14.78; F68 3.87 5.32 14.72; F69 6.29 5.35 14.77; F70 7.34 7.61 14.66"}, "run_times": ["search for an adatom's site with the learned potential PET-MAD and D3(BJ), 2 runs (70 atoms): 406 to 1,211 s each on 16 vCPUs (AMD EPYC, Intel Xeon).", "r²SCAN+rVV10 relaxation, with the learned potential PET-MAD choosing the steps, 4 runs (64 to 70 atoms): 194 to 891 s each on 16 vCPUs (AMD EPYC).", "r²SCAN+rVV10 single point, with a search for lower electronic states, 4 runs (64 to 70 atoms): 851 to 1,318 s each on 16 vCPUs (AMD EPYC).", "r²SCAN+rVV10 relaxations of a molecule in the DFT code, from several shapes and spins (6 atoms): 824 s on 8 vCPUs (Intel Xeon).", "search for the step's paths with the learned potential PET-MAD and D3(BJ) (70 atoms): 1,764 s on 16 vCPUs (AMD EPYC).", "starts for a second search with the learned potential PET-MAD and D3(BJ) (70 atoms): 375 s on 8 vCPUs (AMD EPYC).", "searches for saddles and their ends with a learned potential, and not DFT, 6 runs (70 atoms): 31 to 88 s each on one shared H100.", "single points on a second search's paths with the learned potential PET-MAD and D3(BJ) (70 atoms): 47 s on 4 vCPUs (AMD EPYC).", "r²SCAN+rVV10 relaxation, with the learned potential PET-MAD choosing the steps, 6 runs (70 atoms): 534 to 2,587 s each on 32 vCPUs (AMD EPYC, AMD EPYC 9755, Intel Xeon).", "r²SCAN+rVV10 single point, with a search for lower electronic states, 16 runs (70 atoms): 295 to 729 s each on 32 vCPUs (AMD EPYC, AMD EPYC 9755, Intel Xeon 6975P-C).", "r²SCAN+rVV10 search for saddles and their ends in the DFT code, with the learned potential PET-MAD choosing the steps, 2 runs (70 atoms): 2,192 to 9,864 s each on 32 vCPUs (AMD EPYC, AMD EPYC 9755).", "r²SCAN+rVV10 relaxation of a molecule in the DFT code, with the learned potential PET-MAD choosing the steps, 3 runs (6 atoms): 322 to 692 s each on 8 vCPUs (AMD EPYC).", "r²SCAN+rVV10 single point of a molecule in the DFT code, with a search for lower electronic states, 2 runs (6 atoms): 44 to 75 s each on 8 vCPUs (AMD EPYC).", "rev-vdW-DF2 single point of a molecule in the DFT code, with a search for lower electronic states (6 atoms): 43 s on 8 vCPUs (AMD EPYC).", "RPBE single point of a molecule in the DFT code, with a search for lower electronic states (6 atoms): 30 s on 8 vCPUs (AMD EPYC).", "rev-vdW-DF2 single point, with a search for lower electronic states, 3 runs (70 atoms): 313 to 393 s each on 32 vCPUs (AMD EPYC 9755).", "RPBE single point, with a search for lower electronic states, 3 runs (70 atoms): 264 to 463 s each on 32 vCPUs (AMD EPYC 9755).", "rev-vdW-DF2 single points on 3 structures in the DFT code, with a search for lower electronic states (70 atoms): 1,393 s on 16 vCPUs (Intel Xeon).", "RPBE single points on 3 structures in the DFT code, with a search for lower electronic states (70 atoms): 1,015 s on 16 vCPUs (AMD EPYC).", "r²SCAN+rVV10 force constants by finite differences in the DFT code, 5 runs (64 to 70 atoms): 550 to 3,377 s each on 16 vCPUs (AMD EPYC, AMD EPYC 9755, Intel Xeon).", "r²SCAN+rVV10 force constants by finite differences in the DFT code (6 atoms): 377 s on 8 vCPUs (AMD EPYC).", "r²SCAN+rVV10 force constants by finite differences in the DFT code, 3 runs (70 atoms): 3,856 to 4,165 s each on 32 vCPUs (AMD EPYC 9755).", "search for paths from an adatom's other sides with the learned potential PET-MAD and D3(BJ) (70 atoms): 1,558 s on 16 vCPUs (AMD EPYC).", "relaxations with a learned potential, and not DFT (70 atoms): 1 s on one shared H100.", "r²SCAN+rVV10 rough relaxation of a proposed saddle across its mode in the DFT code, with the learned potential PET-MAD choosing the steps, 4 runs (70 atoms): 490 to 603 s each on 32 vCPUs (AMD EPYC 9755).", "r²SCAN+rVV10 rough relaxation of a proposed minimum in the DFT code, with the learned potential PET-MAD choosing the steps, 3 runs (70 atoms): 500 to 693 s each on 32 vCPUs (AMD EPYC 9755).", "rev-vdW-DF2 single points on 5 structures in the DFT code, with a search for lower electronic states (70 atoms): 1,901 s on 32 vCPUs (AMD EPYC 9755).", "RPBE single points on 5 structures in the DFT code, with a search for lower electronic states (70 atoms): 1,689 s on 32 vCPUs (AMD EPYC 9755)."]}